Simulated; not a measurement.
{"formula": "Sr2La3PaN6", "space_group": "C2/m", "property": "Bader charges", "method": {"name": "r²SCAN, with Bader's analysis of the density", "program": "our DFT code", "known_error": "In our tests on over 100 crystals, our DFT code's and VASP's mean charges of an element differed by 0.01 e in the median, and by about 0.3 e at most, in perchlorates, where our DFT code's match a calculation with all the electrons."}, "notes": ["A Bader charge is not an oxidation state: in a salt it's usually smaller, and in an alloy it also counts how the atoms share the space.", "Our own script averages the atoms' charges, and gives any maximum of the density on a bond between two like atoms of a non-metal or metalloid to those atoms.", "The values leave out spin–orbit coupling.", "The remaining notes are on the crystal's structure and ground state.", "Few compounds of Pa have been made, so a missing competing phase is likelier than usual.", "With spin–orbit coupling a gap in r²SCAN is usually too narrow, so it needn't be nearer the real one than the gap without."], "values": {"mean_charges_e": {"Sr": 1.45, "La": 1.79, "Pa": 2.46, "N": -1.79}, "mean_basin_volumes_Å3": {"Sr": 17.6, "La": 20.4, "Pa": 17.4, "N": 17.2}}, "structure": {"cell": {"a": 6.443, "b": 11.178, "c": 6.384, "beta": 109.58}, "sites": [["Sr", "4g", 0, 0.167, 0], ["La", "2c", 0, 0, 0.5], ["La", "4h", 0, 0.3379, 0.5], ["Pa", "2b", 0, 0.5, 0], ["N", "4i", 0.2902, 0, 0.2494], ["N", "8j", 0.2229, 0.3573, 0.2424]], "relaxed_in": "r²SCAN", "starting_structure": "a calculated one from the Alexandria database"}, "ground_state": {"method": "r²SCAN", "program": "our DFT code", "energy_above_hull_meV_per_atom": 13, "magnetic_order": "none"}, "notes_on_the_results": {"notes": ["The remaining notes are on the crystal's structure and ground state.", "At its size, the gap in r²SCAN is typically 20 to 40% too narrow, by our tests, and can be under half the real one."]}, "run_times": {"this_property": ["Our DFT code, r²SCAN single point with Bader charges (12 atoms, 192 k-points): 55 s on 4 vCPUs (Intel Xeon)."]}}